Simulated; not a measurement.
{"formula": "Y2Co3Ni", "space_group": "R-3m", "property": "magnetic moments under pressure", "method": {"name": "r²SCAN, from cells of slightly less and more volume with the shape and atoms relaxed, at 0 K", "program": "dft", "known_error": "In our tests of r²SCAN on three strongly magnetic metals, the net moment's fall with pressure was within 12% of the measured one in two of them, but three times too small in YFe₂, and in 29 crystals whose d ln m/d ln V was 1 or more, another meta-GGA found no magnetic order in half, and typically differed by a factor of two in the rest."}, "notes": ["The remaining notes are on the crystal's structure and ground state.", "r²SCAN puts the magnetic metals Cr, Fe and Co too low in energy beside many of their compounds, so one that has been made can seem unstable, most of all where that element is among its competing phases.", "r²SCAN can give a metal moments that are too large, or that the real one lacks, and can choose the wrong order."], "structure": {"cell": {"a": 4.932, "c": 13.248}, "sites": [["Y", "6c", 0, 0, 0.3806], ["Co", "9d", 0.5, 0, 0.5], ["Ni", "3a", 0, 0, 0]], "relaxed_in": "r²SCAN", "starting_structure": "a calculated one from the Alexandria database"}, "values": {"log_moment_slope_with_log_volume": 1.17, "hydrostatic_bulk_modulus_GPa": 110}, "ground_state": {"method": "r²SCAN", "program": "dft", "energy_above_hull_meV_per_atom": 33, "magnetic_order": "ferromagnetic"}, "notes_on_the_results": {"notes": ["With 2% less and more volume (steps of 0.02 in ln V), and the shape and atoms relaxed, in the same magnetic order, the pressure changes by +2.30 and −2.09 GPa, which is a bulk modulus of 110 GPa. Each 1% of volume changes a by 0.26% and c by 0.49%.", "The integral of the spin density's size, which is 1.06 μB per atom, changes by −2.37% when squeezed and by +2.30% when stretched, so d ln m/d ln V is 1.17. The net moment changes by −0.023 and +0.022 μB per formula unit."]}, "run_times": {"this_property": ["r²SCAN relaxation in a fixed cell, 5 runs (6 atoms, 1,024 k-points, spin-polarised): from 14 s (2 steps) to 20 s (3 steps) on 16 vCPUs (AMD EPYC), summing to 81 s."]}}